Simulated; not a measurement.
{"formula": "La2Ni2GeSi", "space_group": "P-6m2", "property": "plasma frequency and Fermi velocity", "method": {"name": "r²SCAN", "program": "The DFT code and BoltzTraP2 26.3.1", "known_error": "In our tests on 28 metals, its plasma frequencies missed the measured ones by 13% in the median and were mostly too high, most of all in the magnets Fe and FeSn, at 1.7 and 2.6 times the measured."}, "notes": ["BoltzTraP2 interpolated the bands from 336 irreducible k-points. The sums over the Fermi surface are at 300 K, without spin–orbit coupling. The plasma frequency is Drude's, unscreened. All electrons are taken to have one mean free path λ, which isn't calculated. Correlations that make electrons heavier are left out."], "structure": {"cell": {"a": 4.085, "c": 8.692}, "sites": [["La", "2g", 0, 0, 0.2475], ["Ni", "1c", "1/3", "2/3", 0], ["Ni", "1f", "2/3", "1/3", 0.5], ["Ge", "1d", "1/3", "2/3", 0.5], ["Si", "1e", "2/3", "1/3", 0]], "relaxed_in": "r²SCAN", "starting_structure": "a calculated one from the Open Quantum Materials Database"}, "values": {"plasma_frequency_eV": 4.17, "rms_fermi_velocity_1e5_m_per_s": 3.7, "resistivity_times_mean_free_path_1e-16_ohm_m2": 12.5, "lowest_plasma_frequency_eV": 2.21, "highest_plasma_frequency_eV": 4.86, "resistivity_times_mean_free_path_along_best_axis_1e-16_ohm_m2": 9.68, "resistivity_times_mean_free_path_along_worst_axis_1e-16_ohm_m2": 30.3}, "ground_state": {"method": "r²SCAN", "program": "dft", "energy_above_hull_meV_per_atom": 46, "magnetic_order": "none"}, "notes_on_the_results": {"notes": ["The plasma frequency is 4.86 eV in the ab plane and 2.21 along c, with a root mean square of 4.17. On their own k-mesh, these sums have 1.02 states per eV and atom at the Fermi level.", "The resistivity times λ is 9.68 × 10⁻¹⁶ Ω m² in the ab plane and 30.3 along c, with a harmonic mean of 12.5."]}, "run_times": {"this_property": ["r²SCAN single point with band energies, 2 runs (6 atoms, 500 k-points): 16 s (bands at 76 k-points) and 22 s (bands at 150 k-points) on 4 vCPUs (AMD EPYC).", "r²SCAN single point with band energies, 3 runs (6 atoms, 500 k-points): from 11 s (bands at 336 k-points) to 12 s (bands at 320 k-points) on 16 vCPUs (AMD EPYC), summing to 35 s.", "BoltzTraP2, band interpolation and Boltzmann transport, 3 runs (6 atoms, 6 bands): from 7 s (76 irreducible k-points) to 8 s (336 irreducible k-points) on 4 vCPUs (AMD EPYC), summing to 22 s.", "Together these used 13 vCPU-minutes."]}}